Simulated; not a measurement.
{"formula": "HfRhAu2", "space_group": "Pmmn", "property": "Mössbauer parameters", "of": {"nucleus": "197Au"}, "method": {"name": "r²SCAN", "program": "dft", "known_error": "Those of linear gold(I) were 11 to 38% too small, and those of square-planar gold(III) up to 1.9 mm/s off, most of all where the measured one is near zero."}, "notes": ["Spin–orbit coupling is left out, which can move the gradients at and beside Hf and Au. In our tests it moved some heavy elements' by next to nothing, and Bi's in Bi₂Se₃ by over half.", "The line was fitted to shifts from −1.47 to +2.45 mm/s, so one outside that range may be further off."], "caution": "The crystal's structure or ground state is in some doubt; see the notes after the results.", "structure": {"origin_choice": 2, "cell": {"a": 4.756, "b": 5.483, "c": 5.167}, "sites": [["Hf", "2a", 0.25, 0.25, 0.1356], ["Rh", "2b", 0.25, 0.75, 0.1496], ["Au", "4e", 0.25, 0.5016, 0.6525]], "relaxed_in": "r²SCAN", "starting_structure": "a calculated one, made by putting other elements into a structure from the Materials Project or the Crystallography Open Database and relaxing it with the learned potential PET-OMat"}, "values": {"sites": {"Au": {"isomer_shift_mm_per_s": null, "quadrupole_splitting_mm_per_s": -0.39, "Vzz_1e21_V_per_m2": -3.66, "asymmetry": 0.16, "Vzz_axis": "along its bonds to Hf and Rh"}}}, "ground_state": {"method": "r²SCAN", "program": "dft", "energy_above_hull_meV_per_atom": 10, "magnetic_order": "none"}, "notes_on_the_results": {"notes": ["The parameters are for atoms at rest. Velocities are for the γ ray of 77.3 keV. The splitting has the sign of eQVzz, for the ground level's tabulated quadrupole moment Q of +547 mb (Stone, IAEA, INDC(NDS)-0833, 2021).", "At Au the isomer shift comes out as +2.58 mm/s.", "At Au, a coarser mesh of k-points changes the quadrupole splitting by 0.03 mm/s.", "By Löwdin's projections in the DFT code, Au's d orbitals hold 9.59 electrons, and dxy + dx²−y² − (dxz + dyz)/2 − dz² is +0.01, with z along the axis of Vzz. These counts move charge from anions to cations, so they compare only between sites with like neighbours, and to about 0.03 electron. A positive imbalance makes Vzz more positive, but uneven p orbitals, which aren't counted, often outweigh it.", "The isomer shift is against a source in Pt, from the density at the nucleus by a straight line that is fitted to the measured shifts of 12 sites. It misses those by nearly a fifth of their range, so the shift isn't given as a value.", "The remaining notes are on the crystal's structure and ground state.", "The crystal lies 10 meV per atom above another structure of this formula, one from Alexandria in space group P4/nmm."]}, "run_times": {"this_property": ["r²SCAN single point with electric field gradients (8 atoms, 2,904 k-points): 4.7 min on 4 vCPUs (Intel Xeon).", "r²SCAN single point with electric field gradients on a coarser k-mesh as a check (8 atoms, 1,296 k-points): 2.5 min on 4 vCPUs (Intel Xeon).", "r²SCAN single point (8 atoms, 672 k-points): 45 s on 4 vCPUs (AMD EPYC).", "Together these used 32 vCPU-minutes."]}}